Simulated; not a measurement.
{"formula": "AgZn2WO6", "space_group": "P1", "property": "altermagnetism and spin splitting", "method": {"name": "r²SCAN", "program": "dft", "known_error": "Its classing of a given order agreed with a second analysis for all 137 antiferromagnets in our tests, so it is as sure as the calculated order and structure."}, "notes": ["These values belong to the calculated collinear order, which may well not be the real one, and another order would have others.", "In the calculated order, spins are opposed in all of the Ag–Ag pairs at 5.06 Å and in none at 5.48 Å. The real crystal's pattern can be another.", "The values leave out spin–orbit coupling.", "The remaining notes are on the crystal's structure and ground state.", "r²SCAN can choose the wrong magnetic order, or give one to a crystal that really has none."], "caution": "The crystal's structure or ground state is in some doubt; see the notes after the results.", "structure": {"cell": {"a": 5.056, "b": 5.479, "c": 5.577, "alpha": 115.8, "beta": 115.7, "gamma": 89.36}, "sites": [["Ag", "1a", 0, 0, 0], ["Zn", "1a", 0.1709, 0.6865, 0.4522], ["Zn", "1a", 0.783, 0.1769, 0.4634], ["W", "1a", 0.4874, 0.4973, 0.9928], ["O", "1a", 0.1687, 0.2158, 0.8346], ["O", "1a", 0.2528, 0.7138, 0.8367], ["O", "1a", 0.4952, 0.6955, 0.369], ["O", "1a", 0.5648, 0.3355, 0.6704], ["O", "1a", 0.8174, 0.3347, 0.2106], ["O", "1a", 0.8599, 0.8263, 0.2116]], "relaxed_in": "r²SCAN", "starting_structure": "a calculated one from the Materials Project"}, "values": {"is_altermagnet": false, "largest_spin_moment_within_a_sphere_μB": 0.43}, "ground_state": {"method": "r²SCAN", "program": "dft", "energy_above_hull_meV_per_atom": 92, "magnetic_order": "antiferromagnetic"}, "notes_on_the_results": {"notes": ["It isn't an altermagnet, since a translation takes one spin's atoms to the other's, which makes the two spins' bands the same at every k-point. None of the orders that were searched is one.", "The remaining notes are on the crystal's structure and ground state.", "Without a U, the gap in r²SCAN of a compound with moments on an open d shell can be several times too narrow."]}}